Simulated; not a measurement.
{"formula": "Fe4CoAl2", "space_group": "R-3m", "property": "vacancy", "of": {"defect": "Fe vacancy", "site": ["Fe", "6c", 0, 0, 0.4339], "charge": 0}, "method": {"name": "r²SCAN supercell, relaxed in a fixed cell", "program": "dft", "known_error": "In 25 pure metals the vacancy's energy was 0.3 eV from the measured one on average and up to 1.1 eV off; no alloy or metallic compound was checked, and of magnetic compounds only two oxides, whose O vacancies were 0.3 and 0.9 eV too high."}, "notes": ["It is in a ferromagnetic supercell of 77 atoms that repeats every 10.3 Å.", "In the compound the chemical potential of Fe is at most its element's, and wherever it is lower, the vacancy costs less by as much.", "An element's sites are numbered in the order in which the structure lists them.", "The remaining notes are on the crystal's structure and ground state.", "r²SCAN puts the magnetic metals Cr, Fe and Co too low in energy beside many of their compounds, so one that has been made can seem unstable, most of all where that element is among its competing phases.", "r²SCAN can give a metal moments that are too large, or that the real one lacks, and can choose the wrong order."], "values": {"formation_energy_with_its_atom_put_in_its_element_eV": 1.2, "the_same_with_no_atom_moved_eV": 1.43, "element_as": "ferromagnetic bcc Fe (space group Im-3m)", "change_of_net_moment_muB": -1.7}, "structure": {"cell": {"a": 4.079, "c": 17.462}, "sites": [["Fe", "6c", 0, 0, 0.1369], ["Fe", "6c", 0, 0, 0.4339], ["Co", "3a", 0, 0, 0], ["Al", "6c", 0, 0, 0.2844]], "relaxed_in": "r²SCAN", "starting_structure": "a calculated one from the Alexandria database"}, "ground_state": {"method": "r²SCAN", "program": "dft", "energy_above_hull_meV_per_atom": 54, "magnetic_order": "ferromagnetic"}, "notes_on_the_results": {"notes": ["Of the sites that DFT relaxed, the cheapest is Fe2.", "Relaxing moves the nearest atoms: 4 Fe by 0.08 Å inwards on average; 4 Al by 0.02 to 0.13 Å inwards.", "A learned potential (PET-OMat) gave DFT its first guesses, and found no other low minimum by pushing the atoms around this vacancy. Also relaxed: Fe1, 0.92 eV higher (its largest move is Co's 0.27 Å). That comparison is only on the relaxation's coarser k-points."]}, "run_times": {"this_property": ["The learned potential PET-OMat, relaxations of a supercell with a vacancy (76 atoms, 2 defect positions): 43 s on 16 vCPUs (AMD EPYC).", "r²SCAN relaxation in a fixed cell, 3 runs (3×3×3 k-mesh, spin-polarised): from 4.8 min (77 atoms, 4 steps) to 5.1 min (76 atoms, 5 steps) on 16 vCPUs (AMD EPYC), summing to 15 min.", "r²SCAN single point, 2 runs (7 atoms, spin-polarised): 88 s (297 k-points) and 2.8 min (1,980 k-points) on 4 vCPUs.", "r²SCAN single point, 3 runs (76 atoms, spin-polarised): from 8 s (3×3×3 k-mesh) to 27 s (180 k-points) on one H100 GPU, summing to 43 s.", "Together these used 4.4 vCPU-hours and 43 s of an H100.", "Its runs, timed or not, include those on the perfect crystal, but not any shared ones behind its element's energy."]}}